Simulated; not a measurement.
{"formula": "NbVS4", "space_group": "Cmm2", "property": "electric field gradients and quadrupole couplings", "method": {"name": "r²SCAN+rVV10", "program": "dft", "known_error": "In our tests on 74 crystals, none a known magnet or with a U, 83 quadrupole couplings lay typically 10% from the measured ones, but small ones can be far off, and in four salts with nearly degenerate d orbitals Fe's Mössbauer splittings were mostly 1.6 to 3 times too large."}, "notes": ["The gradients are for atoms at rest. Vzz is the tensor's principal value of largest size. A coupling is the size of eQVzz/h, for the isotope's tabulated quadrupole moment Q (Stone, IAEA, INDC(NDS)-0833, 2021). A site's number counts its element's sites in the structure's order.", "The gradients are those of the magnetic state, whose order, uneven filling of the orbitals or slight distortion can give a site a gradient or an asymmetry that the structure's symmetry forbids. Where it makes a site's atoms differ, the largest is given. An NQR line leaves out the hyperfine field of that order, which would split it.", "The remaining notes are on the crystal's structure and ground state.", "Without a U, the gap in r²SCAN+rVV10 of a compound with moments on an open d shell can be several times too narrow.", "r²SCAN+rVV10 can choose the wrong magnetic order, or give one to a crystal that really has none."], "caution": "The crystal's structure or ground state is in some doubt; see the notes after the results.", "structure": {"cell": {"a": 3.28, "b": 12.338, "c": 5.639}, "sites": [["Nb", "2a", 0, 0, 0], ["V", "2b", 0, 0.5, 0.5026], ["S", "4e", 0, 0.1222, 0.6604], ["S", "4e", 0, 0.3754, 0.1777]], "relaxed_in": "r²SCAN+rVV10", "starting_structure": "a calculated one from the Open Quantum Materials Database"}, "values": {"sites": {"Nb": {"Vzz_1e21_V_per_m2": -9.51, "asymmetry": 0.21, "Vzz_axis": "along b", "isotope": "93Nb", "quadrupole_coupling_size_MHz": 73.6, "highest_NQR_line_MHz": 12.2}, "V": {"Vzz_1e21_V_per_m2": -4.85, "asymmetry": 0.61, "isotope": "51V", "quadrupole_coupling_size_MHz": 6.1, "highest_NQR_line_MHz": 1.26}, "S1": {"Vzz_1e21_V_per_m2": -5.24, "asymmetry": 0.64, "isotope": "33S", "quadrupole_coupling_size_MHz": 8.79, "highest_NQR_line_MHz": 4.68}, "S2": {"Vzz_1e21_V_per_m2": -3.77, "asymmetry": 0.74, "isotope": "33S", "quadrupole_coupling_size_MHz": 6.33, "highest_NQR_line_MHz": 3.44}}}, "ground_state": {"method": "r²SCAN+rVV10", "program": "dft", "energy_above_hull_meV_per_atom": 43, "magnetic_order": "antiferromagnetic"}, "notes_on_the_results": {"notes": ["By Löwdin's projections, Nb's d orbitals hold 3.98 electrons, and dxy + dx²−y² − (dxz + dyz)/2 − dz² is +0.02, with z along the axis of Vzz. These counts move charge from anions to cations, so they compare only between sites with like neighbours, and to about 0.03 electron. A positive imbalance makes Vzz more positive, but uneven p orbitals, which aren't counted, often outweigh it.", "The remaining notes are on the crystal's structure and ground state.", "The crystal's relaxation moved far from the starting structure."]}, "run_times": {"this_property": ["r²SCAN+rVV10 single point with electric field gradients (12 atoms, 375 k-points, spin-polarised): 24 s on 16 vCPUs (AMD EPYC).", "r²SCAN+rVV10 single point (12 atoms, 375 k-points, spin-polarised): 30 s on 16 vCPUs (AMD EPYC).", "Together these used 14 vCPU-minutes."]}}